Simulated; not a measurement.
{"material": "amorphous Hf₅₅Zr₂₀Ti₁₅Al₁₀ oxide", "family": "amorphous high-κ oxides", "design": {"base": "Hf", "second": "Ti", "second_percent": 15, "third": "Zr", "third_percent": 20, "fourth": "Al", "fourth_percent": 10, "nitrogen": 0}, "nominal_atomic_percent": {"Al": 3.39, "Hf": 18.64, "O": 66.1, "Ti": 5.08, "Zr": 6.78}, "method": "One cell of this glass, which learned potentials quenched from the melt and DFT then relaxed. One cell's values scatter about the glass's. Springs kept the hot anions from pairing. So fast a quench leaves more disorder than a real glass has, and the composition may really crystallise or unmix. VASP then calculated the cells in r²SCAN+rVV10 at one k-point, without spin. A cell counts as relaxed if no force is over 0.15 eV/Å. A learned potential proposes how the ions follow a strain or a field, and directions in which it slides are pinned. That can leave one cell's modulus a fifth too high. The moduli are Voigt's averages, an upper bound. Neighbours are counted within 1.32 times the cation's usual distance to its three nearest anions, and their means are over the cations. The mean bond length averages each kind of bond's median. The formation energy is from the elements' crystals and molecules, whose runs had their own cutoff and k-meshes, with no correction. The electrons' responses are plain r²SCAN's. The spectrum is of independent electrons on a finer mesh, with the empty bands raised by HSE06's shift. Tauc's line is fitted where α is 30,000 to 200,000 per cm, and no gap is given where it ends well below the cells' lowest transitions. The index is at 633 nm, from ε∞ in a finite field, with that spectrum's dispersion.", "check_against_measurements": {"summary": "Against measurements on dense films and bulk glasses of oxides and oxynitrides, this method's mean error, and its root-mean-square error in a change, were: density 1% low and 5% (45 cases); Young's modulus 18% low and 21% (29 cases); index 1% high and 3% (34 cases); dielectric constant κ 3% low and 37% (76 cases); Tauc gap 13% low and 23% (31 cases, and 1 with no value). Over amorphous materials of all sorts, they were 1% high and 2% for 50 bond lengths, and 1% high and 13% for 53 coordination numbers. No formation energy or thermal conductivity was compared.", "properties": {"density": {"bar": "met", "least_change_taken_as_resolved": "12%"}, "Young's modulus": {"bar": "missed, with an error in a change of 21% (23% among films), against a bar of 11% and 64% for predicting no change", "least_change_taken_as_resolved": "26%"}, "refractive index": {"bar": "missed, with an error in a change of 4.1% among films, against a bar of 3.5% and 19% for predicting no change", "least_change_taken_as_resolved": "7%"}, "dielectric constant κ": {"bar": "missed, with an error in a change of 37% (45% among films), against a bar of 15% and 90% for predicting no change", "least_change_taken_as_resolved": "57%"}, "Tauc gap": {"bar": "missed, with an error in a change of 23%, against a bar of 9% and 39% for predicting no change", "least_change_taken_as_resolved": "26%"}, "mean bond length": {"bar": "missed, with an error in a change of 2.7% among films, against a bar of 2% and 22% for predicting no change", "least_change_taken_as_resolved": "4%"}, "mean coordination number": {"bar": "missed, with an error in a change of 13% (15% among films), against a bar of 10% and 69% for predicting no change", "least_change_taken_as_resolved": "17%"}}}, "atoms_in_the_cell": {"Al": 4, "Hf": 19, "O": 68, "Ti": 5, "Zr": 7}, "density_g_per_cm3": 7.272, "youngs_modulus_gpa": 149.957, "mean_coordination": 6.2, "mean_bond_length_angstrom": 2.083, "formation_energy_ev_per_atom": -3.581, "static_dielectric_constant": 19.953, "refractive_index": 2.114, "tauc_gap_ev": 4.7, "bulk_modulus_gpa": 136.781, "shear_modulus_gpa": 56.919, "electronic_dielectric_constant": 4.321, "hse06_gap_between_levels_at_gamma_ev": 4.63, "failures": [], "structure_from_the_learned_potential": {"cubic_cell_side_angstrom": 10.804, "positions_angstrom": {"Al": [[5.838, 5.947, 8.039], [9.631, 9.117, 0.22], [3.577, 5.489, 5.837], [2.283, 7.146, 3.674]], "Hf": [[2.386, 6.044, 8.514], [9.369, 3.992, 4.234], [6.776, 6.28, 0.056], [0.877, 4.469, 2.03], [8.836, 2.561, 7.082], [0.051, 6.347, 6.433], [7.851, 10.184, 4.664], [2.895, 8.876, 6.169], [4.172, 4.194, 10.274], [6.548, 1.735, 8.867], [5.792, 2.771, 5.188], [4.36, 4.467, 2.692], [1.289, 8.968, 9.195], [4.37, 1.098, 0.362], [1.052, 3.428, 7.402], [4.838, 8.709, 9.401], [10.105, 1.017, 2.433], [8.941, 3.653, 10.348], [7.821, 7.083, 5.606]], "O": [[7.333, 6.586, 3.725], [4.321, 8.61, 7.529], [4.704, 2.304, 9.548], [2.673, 4.997, 0.885], [2.184, 10.052, 7.748], [8.641, 5.755, 9.955], [6.677, 9.587, 3.145], [1.521, 7.658, 7.501], [5.874, 4.855, 9.43], [7.558, 2.044, 10.687], [10.161, 7.511, 0.937], [9.564, 4.998, 2.504], [5.605, 10.607, 9.97], [7.882, 3.163, 5.37], [5.852, 2.388, 7.093], [4.202, 5.738, 7.427], [9.305, 7.44, 7.055], [7.477, 4.34, 0.899], [5.359, 8.182, 0.587], [4.494, 4.395, 4.856], [0.14, 2.999, 3.513], [4.069, 1.74, 4.204], [1.66, 1.659, 8.199], [1.992, 2.644, 5.741], [10.64, 10.662, 8.627], [0.268, 5.568, 8.373], [6.803, 5.827, 6.621], [10.756, 4.752, 0.188], [2.54, 3.628, 3.045], [3.874, 10.571, 1.883], [8.05, 0.733, 7.747], [6.12, 3.458, 3.159], [0.427, 10.082, 0.114], [7.452, 9.064, 6.308], [10.301, 2.868, 8.851], [10.164, 9.885, 6.395], [7.84, 3.354, 8.6], [9.119, 8.541, 4.191], [9.52, 6.028, 4.848], [3.743, 6.361, 2.881], [9.495, 0.41, 4.268], [3.003, 9.115, 10.407], [10.543, 1.775, 6.486], [1.549, 10.547, 5.283], [2.367, 1.037, 0.1], [1.911, 5.179, 6.481], [10.14, 8.27, 9.33], [0.26, 9.792, 2.795], [1.502, 7.065, 10.155], [1.044, 6.028, 3.113], [0.972, 7.936, 4.93], [8.895, 10.319, 1.484], [3.246, 7.075, 5.202], [10.189, 4.211, 6.296], [6.388, 7.364, 9.05], [1.434, 1.058, 2.659], [2.365, 8.273, 2.248], [5.125, 5.52, 1.003], [3.921, 6.62, 9.746], [7.724, 7.686, 1.244], [6.112, 0.862, 1.654], [8.512, 2.386, 2.7], [4.53, 2.976, 1.132], [4.07, 9.613, 4.769], [10.307, 2.153, 0.635], [8.138, 9.554, 10.015], [2.511, 4.098, 8.989], [6.475, 0.862, 4.753]], "Ti": [[10.418, 6.377, 10.173], [7.03, 2.675, 1.716], [2.209, 2.137, 4.076], [0.82, 0.364, 6.925], [0.024, 9.502, 4.578]], "Zr": [[1.922, 10.12, 1.576], [3.437, 7.038, 0.923], [4.979, 10.781, 3.576], [6.939, 9.73, 0.986], [0.595, 1.318, 9.898], [9.025, 6.962, 2.747], [8.882, 9.4, 7.968]]}}, "structure_relaxed_by_dft": {"cubic_cell_side_angstrom": 10.766, "positions_angstrom": {"Al": [[5.848, 5.912, 8.001], [9.595, 9.076, 0.223], [3.566, 5.481, 5.81], [2.244, 7.111, 3.666]], "Hf": [[2.398, 6.046, 8.467], [9.328, 3.977, 4.196], [6.757, 6.252, 0.067], [0.865, 4.424, 2.003], [8.782, 2.594, 7.057], [0.041, 6.331, 6.392], [7.822, 10.169, 4.689], [2.868, 8.861, 6.147], [4.161, 4.177, 10.235], [6.54, 1.708, 8.851], [5.779, 2.783, 5.173], [4.34, 4.44, 2.68], [1.29, 8.944, 9.164], [4.349, 1.088, 0.362], [1.042, 3.432, 7.393], [4.826, 8.659, 9.37], [10.07, 1.008, 2.425], [8.92, 3.647, 10.332], [7.786, 7.056, 5.546]], "O": [[7.337, 6.521, 3.669], [4.285, 8.57, 7.508], [4.703, 2.291, 9.517], [2.666, 4.969, 0.877], [2.172, 10.04, 7.726], [8.618, 5.735, 9.93], [6.663, 9.564, 3.157], [1.505, 7.647, 7.469], [5.861, 4.84, 9.401], [7.569, 2.01, 10.663], [10.154, 7.485, 0.935], [9.527, 4.948, 2.439], [5.588, 10.56, 9.947], [7.847, 3.168, 5.333], [5.884, 2.4, 7.076], [4.208, 5.724, 7.393], [9.259, 7.403, 7.017], [7.422, 4.316, 0.884], [5.349, 8.13, 0.588], [4.465, 4.381, 4.834], [0.147, 2.981, 3.517], [4.052, 1.76, 4.17], [1.651, 1.661, 8.183], [1.977, 2.641, 5.737], [10.599, 10.619, 8.596], [0.276, 5.549, 8.342], [6.802, 5.768, 6.578], [10.749, 4.736, 0.154], [2.518, 3.615, 3.026], [3.866, 10.514, 1.872], [8.019, 0.722, 7.703], [6.109, 3.454, 3.149], [0.415, 10.045, 0.115], [7.391, 9.015, 6.296], [10.253, 2.872, 8.829], [10.106, 9.851, 6.368], [7.809, 3.349, 8.604], [9.069, 8.509, 4.198], [9.508, 6.005, 4.794], [3.702, 6.324, 2.886], [9.473, 0.41, 4.262], [2.994, 9.096, 10.371], [10.49, 1.777, 6.484], [1.527, 10.506, 5.263], [2.346, 1.046, 0.109], [1.903, 5.175, 6.452], [10.103, 8.233, 9.3], [0.247, 9.748, 2.778], [1.514, 7.044, 10.117], [1.002, 5.995, 3.096], [0.948, 7.894, 4.908], [8.869, 10.286, 1.482], [3.224, 7.064, 5.187], [10.135, 4.206, 6.279], [6.387, 7.333, 9.006], [1.427, 1.042, 2.658], [2.341, 8.236, 2.25], [5.097, 5.501, 1.004], [3.929, 6.611, 9.704], [7.725, 7.669, 1.238], [6.082, 0.861, 1.659], [8.481, 2.375, 2.701], [4.506, 2.96, 1.135], [4.05, 9.596, 4.754], [10.307, 2.192, 0.669], [8.11, 9.537, 9.979], [2.51, 4.095, 8.953], [6.45, 0.874, 4.756]], "Ti": [[10.4, 6.35, 10.104], [6.998, 2.65, 1.713], [2.186, 2.133, 4.067], [0.795, 0.371, 6.908], [0.009, 9.474, 4.562]], "Zr": [[1.912, 10.075, 1.568], [3.43, 7.009, 0.934], [4.967, 10.758, 3.561], [6.915, 9.678, 0.998], [0.584, 1.321, 9.867], [9.064, 6.926, 2.727], [8.827, 9.355, 7.944]]}}, "run_times": ["melt and quench on the learned potential PET-MAD-S 1.6 (with VASP's single points, to correct its pressure), 6 runs (98 to 103 atoms): 3,125 to 3,872 s each on 4 vCPUs (Intel Xeon).", "r²SCAN+rVV10 relaxation in VASP, 6 runs (98 to 103 atoms): 633 to 1,067 s each on 16 vCPUs (AMD EPYC).", "r²SCAN response to a field in VASP, 4 runs (101 to 103 atoms): 1,475 to 3,921 s each on 16 vCPUs (AMD EPYC).", "r²SCAN+rVV10 force constants in VASP, 4 runs (101 to 103 atoms): 771 to 2,013 s each on 16 vCPUs (AMD EPYC).", "r²SCAN+rVV10 elastic constants in VASP, 6 runs (98 to 103 atoms): 1,030 to 4,637 s each on 16 vCPUs (AMD EPYC, Intel Xeon).", "HSE06 levels in VASP, 4 runs (101 to 103 atoms): 250 to 510 s each on 16 vCPUs (AMD EPYC).", "r²SCAN optical spectrum in VASP, 4 runs (101 to 103 atoms): 1,307 to 1,828 s each on 16 vCPUs (AMD EPYC, Intel Xeon)."]}